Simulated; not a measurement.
{"formula": "Mg2HfTiN4", "space_group": "P2/m", "property": "Seebeck coefficient against doping and temperature", "of": {"carriers": "electrons"}, "method": {"name": "Boltzmann equation at a constant relaxation time, on HSE06's bands with spin–orbit coupling, as our own script fitted them to its levels and r²SCAN's", "program": "The DFT code and BoltzTraP2 26.3.1", "known_error": "In our tests on 16 doped crystals with gaps under 1 eV in r²SCAN, it missed 66 measured coefficients by 20 μV/K in the median, and nine in ten by under 70."}, "notes": ["BoltzTraP2 interpolated the bands from 505 k-points that symmetry leaves distinct, and misses further points near the edges by about 2 meV.", "Each mass is that of one parabolic band with as many electrons and the same conductivity or Seebeck coefficient.", "The values without an axis are for grains of all orientations side by side. In so low a symmetry the axes are the conductivity's principal ones, which are found anew at each doping and temperature.", "While one sign of carrier conducts, the coefficient depends on how the relaxation time changes with energy, and not on its length. The second set of values has scattering in proportion to the density of states, which in doped crystals missed measurements by more, nearly always falling short, and sometimes had the wrong sign.", "Doping only moves the Fermi level in the static crystal's bands, which is crude at 10²¹ per cm³. Phonon drag and polarons are left out, and whether the crystal can be so doped or so heated isn't calculated."], "values": {"net_doping_per_cm3": [1e+18, 1e+19, 1e+20, 1e+21], "seebeck_coefficient_microvolt_per_K": {"300 K": [-469, -278, -124, -38], "600 K": [-586, -390, -207, -74], "900 K": [-651, -453, -262, -106]}, "seebeck_coefficient_with_scattering_by_density_of_states_microvolt_per_K": {"300 K": [-382, -197, -68, -17], "600 K": [-500, -306, -137, -36], "900 K": [-569, -372, -188, -55]}, "seebeck_coefficient_by_axis_microvolt_per_K": {"best conducting": {"300 K": [-458, -268, -117, -37], "600 K": [-576, -380, -200, -74], "900 K": [-644, -447, -257, -107]}, "second": {"300 K": [-460, -270, -121, -38], "600 K": [-580, -384, -205, -74], "900 K": [-648, -451, -262, -106]}, "third": {"300 K": [-511, -316, -142, -37], "600 K": [-611, -413, -222, -72], "900 K": [-664, -466, -271, -103]}}, "conductivity_over_relaxation_time_1e18_per_ohm_m_s": {"300 K": [0.062, 0.62, 5.8, 51], "600 K": [0.058, 0.58, 5.6, 50], "900 K": [0.055, 0.55, 5.4, 48]}, "conductivity_over_relaxation_time_by_axis_1e18_per_ohm_m_s": {"best conducting": {"300 K": [0.082, 0.8, 7.1, 56], "600 K": [0.07, 0.7, 6.6, 55], "900 K": [0.064, 0.64, 6.2, 53]}, "second": {"300 K": [0.069, 0.68, 6.1, 53], "600 K": [0.061, 0.61, 5.8, 52], "900 K": [0.057, 0.56, 5.5, 50]}, "third": {"300 K": [0.035, 0.36, 4.3, 44], "600 K": [0.043, 0.43, 4.5, 43], "900 K": [0.044, 0.44, 4.4, 41]}}, "undoped_seebeck_coefficient_microvolt_per_K": {"900 K": -223}, "undoped_seebeck_coefficient_with_scattering_by_density_of_states_microvolt_per_K": {"900 K": -323}, "undoped_seebeck_coefficient_by_axis_microvolt_per_K": {"best conducting": {"900 K": -232}, "second": {"900 K": -114}, "third": {"900 K": -370}}, "undoped_conductivity_over_relaxation_time_1e18_per_ohm_m_s": {"900 K": 0.0006}, "undoped_conductivity_over_relaxation_time_by_axis_1e18_per_ohm_m_s": {"best conducting": {"900 K": 0.00069}, "second": {"900 K": 0.00066}, "third": {"900 K": 0.00045}}, "undoped_carriers_of_each_sign_per_cm3": {"900 K": 6700000000000000.0}, "fermi_level_above_the_conduction_band_bottom_eV": {"300 K": [-0.07, 0.0, 0.09, 0.32], "600 K": [-0.21, -0.08, 0.06, 0.31], "900 K": [-0.37, -0.19, 0.0, 0.29]}, "conductivity_mass_in_electron_masses": {"300 K": [0.45, 0.46, 0.48, 0.55], "600 K": [0.49, 0.49, 0.5, 0.57], "900 K": [0.51, 0.52, 0.52, 0.59]}, "seebeck_mass_in_electron_masses": {"300 K": [0.83, 0.85, 1.0, 1.3], "600 K": [1.0, 1.0, 1.1, 1.3], "900 K": [1.1, 1.1, 1.2, 1.3]}, "highest_power_factor_over_relaxation_time_1e10_W_per_m_K2_s": {"300 K": 9.7, "600 K": 30, "900 K": 55}, "doping_at_that_power_factor_per_cm3": {"300 K": 2e+20, "600 K": 4e+20, "900 K": 7e+20}, "seebeck_coefficient_at_that_power_factor_microvolt_per_K": {"300 K": -89, "600 K": -119, "900 K": -130}, "with_a_coefficient_of_at_least_100_microvolt_per_K": {"highest_power_factor_over_relaxation_time_1e10_W_per_m_K2_s": {"300 K": 9.6}, "doping_at_that_power_factor_per_cm3": {"300 K": 2e+20}, "seebeck_coefficient_at_that_power_factor_microvolt_per_K": {"300 K": -101}}, "gap_of_these_bands_eV": 1.54}, "structure": {"cell": {"a": 5.363, "b": 3.103, "c": 5.36, "beta": 109.45}, "sites": [["Mg", "1a", 0, 0, 0], ["Mg", "1e", 0.5, 0.5, 0], ["Hf", "1f", 0, 0.5, 0.5], ["Ti", "1g", 0.5, 0, 0.5], ["N", "2m", 0.2532, 0, 0.7356], ["N", "2n", 0.2639, 0.5, 0.2685]], "relaxed_in": "r²SCAN", "starting_structure": "a calculated one from the Alexandria database"}, "ground_state": {"method": "r²SCAN", "program": "dft", "energy_above_hull_meV_per_atom": 30, "magnetic_order": "none"}, "notes_on_the_results": {"notes": ["The bands are r²SCAN's, corrected by a fit to HSE06's own levels at 66 k-points. Near the edges the fit misses a point that is left out of it by about 2 meV, on average.", "The bands have a gap of 1.54 eV, against a gap of 0.88 eV in r²SCAN with spin–orbit coupling.", "Within 0.3 eV of their bottom, the conduction bands have minima at Γ (one valley), at the zone-boundary point k = (0.5, 0.5, −0.5) (one valley, 0.02 eV higher) and at the zone-boundary point k = (0.5, 0.5, −0.5) (one valley, 0.10 eV higher). Here k is in the reciprocal axes of the conventional cell. Valleys with a barrier of under 15 meV between them count as one.", "The undoped values hang on the gap, and the coefficient above all on the assumption that electrons and holes have the same relaxation time. At 900 K they hold only for a perfect crystal, since a real one's defects can outnumber so few carriers. At 300 and 600 K the gap is too wide for the sums to give them.", "The highest power factor is sought among the dopings of 10¹⁷ to 10²¹ per cm³ that give the coefficient the carriers' own sign, and leave the Fermi level within 0.5 eV of the gap. At 300 K its coefficient is under 100 μV/K in size, so the carriers' own conduction of heat would leave a poor thermoelectric.", "The remaining notes are on the crystal's structure and ground state.", "At its size, the gap in r²SCAN is typically 20 to 40% too narrow, by our tests, and can be under half the real one."]}, "run_times": {"this_property": ["r²SCAN+SOC single point with band energies, 7 runs (8 atoms, 240 k-points): from 6 s (bands at 8 k-points) to 18 s (bands at 118 k-points) on 16 vCPUs, summing to 76 s.", "Gaussian-process model of a hybrid's correction to the bands, 3 runs: 1 to 2 s each on 4 vCPUs (Intel Xeon), summing to 4 s.", "HSE06+SOC single point with band energies, 2 runs (8 atoms, 54 k-points, light settings): 21 s (bands at 26 k-points) and 37 s (bands at 20 k-points) on 16 vCPUs.", "BoltzTraP2, band interpolation and Boltzmann transport (8 atoms, 5 bands, 505 irreducible k-points): 8 s on 4 vCPUs (Intel Xeon).", "BoltzTraP2, band interpolation and search for valleys (8 atoms, 5 bands, 505 irreducible k-points): 7 s on 4 vCPUs (Intel Xeon).", "Together these used 37 vCPU-minutes."]}}